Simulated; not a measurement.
{"formula": "NaNS2O4F2", "space_group": "P2_1/c", "property": "orbital make-up of the electronic states", "method": {"name": "r²SCAN, with Löwdin's projections of the states", "program": "our DFT code", "known_error": "In our tests on 61 crystals, our DFT code and VASP agreed within 0.05 eV on a centre and 1 point on a share nine times in ten, but another choice of orbitals often changes a share by 10 to 60% of itself, and typically moves a centre by 0.1 eV, or by 0.3 for an early metal's d and 0.7 for a metal's p."}, "notes": ["Our DFT code projects the states on free atoms' orbitals, made orthogonal by Löwdin's method, and our own script averages over energy, so counts and shares are approximate.", "A shell's centre is the mean energy of the middle 80% of its filled states, over all its element's atoms, and its marks are the means around their 10% and 90% points. Its count includes its share of the bonds, so a formally empty shell has one too.", "Energies are from the valence-band top, and states are counted down to −12 eV. A shell may have gaps between its marks, so its centre is a mean and needn't be a level. Weight in a distant band can pull a mark far out, and the centre too.", "The shares of the highest filled and the lowest empty state are means over any states that are degenerate with them. Those within 0.3 eV can differ, since a flatter band nearby can outweigh that state.", "The remaining notes are on the crystal's structure and ground state.", "The gap in r²SCAN is typically 20 to 30% too narrow, by our tests."], "caution": "Some of these results are doubtful; see the notes after them.", "values": {"filled_shells": {"N 2p": {"electrons_per_atom": 4.2, "centre_eV": -2.75, "lower_mark_eV": -10.3, "upper_mark_eV": -0.2}, "S 3p": {"electrons_per_atom": 1.4, "centre_eV": -6.7, "lower_mark_eV": -10.7, "upper_mark_eV": -2.6}, "O 2p": {"electrons_per_atom": 4.8, "centre_eV": -2.67, "lower_mark_eV": -6.2, "upper_mark_eV": -0.7}, "F 2p": {"electrons_per_atom": 5.4, "centre_eV": -4.79, "lower_mark_eV": -8.6, "upper_mark_eV": -2.2}}, "shares_within_0.3_eV_of_the_valence_band_top_percent": {"N 2p": 49, "O 2p": 44, "F 2p": 3, "the rest": 3}, "shares_within_0.3_eV_of_the_conduction_band_bottom_percent": {"O 2p": 5, "F 2p": 5, "N 2p": 1, "S 3p": 1, "the rest": 87}, "shares_of_the_highest_filled_state_percent": {"O 2p": 49, "N 2p": 45, "F 2p": 2, "the rest": 3}, "shares_of_the_lowest_empty_state_percent": {"F 2p": 5, "O 2p": 4, "N 2p": 1, "S 3p": 1, "the rest": 89}}, "structure": {"cell": {"a": 7.424, "b": 9.132, "c": 8.859, "beta": 106.33}, "sites": [["Na", "4e", 0.2552, 0.013, 0.4364], ["N", "4e", 0.3204, 0.6993, 0.1421], ["S", "4e", 0.122, 0.725, 0.6103], ["S", "4e", 0.4893, 0.2247, 0.7688], ["O", "4e", -0.0151, 0.6656, 0.0451], ["O", "4e", 0.0951, 0.6319, 0.7314], ["O", "4e", 0.3408, 0.1727, 0.2541], ["O", "4e", 0.4933, 0.14, 0.6329], ["F", "4e", 0.1177, 0.6188, 0.4696], ["F", "4e", 0.4605, 0.1062, 0.8891]], "relaxed_in": "r²SCAN", "starting_structure": "a measured one from the Crystallography Open Database"}, "ground_state": {"method": "r²SCAN", "program": "our DFT code", "energy_above_hull_meV_per_atom": 109, "magnetic_order": "none"}, "notes_on_the_results": {"notes": ["What a shell has below the lowest energy that is counted, as in the 2s bands of N, O and F, is left out, so its count can be short. That limit may run through a band here, so the marks and centres of N 2p and S 3p may depend on it.", "The rest of the states lies in shells that aren't named, such as most elements' outer s, or in no orbital, as between the atoms. At the conduction-band bottom it is so large that the named shells are a poor description. Most metals' empty p shells aren't projected on, so their neighbours' counts and shares take in part of that weight."]}, "run_times": {"this_property": ["Our DFT code, r²SCAN single point with density of states (40 atoms, 36 k-points, 336-point k-mesh for the density of states): 89 s on 16 vCPUs (AMD EPYC)."]}}